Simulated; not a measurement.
{"formula": "Ru4AlSi3", "space_group": "I4/mmm", "property": "Mössbauer parameters", "of": {"nucleus": "99Ru"}, "method": {"name": "r²SCAN", "program": "dft", "known_error": "In our tests its isomer shifts missed 11 measured ones by 0.06 mm/s on average, of a range of 1.9."}, "notes": ["The parameters are for atoms at rest. Velocities are for the γ ray of 89.4 keV. The coupling is eQVzz, for the excited level's tabulated quadrupole moment Q of +231 mb (Stone, IAEA, INDC(NDS)-0833, 2021).", "The isomer shift is against Ru metal, from the density at the nucleus by a straight line that is fitted to the measured shifts of 11 sites. Four of those are complex ions, which we calculated in salts of our own choice. We haven't compared this nucleus's calculated couplings with measured ones."], "caution": "Some of these results are doubtful; see the notes after them.", "values": {"sites": {"Ru": {"isomer_shift_mm_per_s": -0.43, "quadrupole_coupling_mm_per_s": -0.09, "Vzz_1e21_V_per_m2": -1.1, "asymmetry": 0.51, "Vzz_axis": "at right angles to c"}}}, "structure": {"cell": {"a": 4.127, "c": 11.706}, "sites": [["Ru", "8g", 0, 0.5, 0.128], ["Al", "2a", 0, 0, 0], ["Si", "2b", 0, 0, 0.5], ["Si", "4e", 0, 0, 0.2474]], "relaxed_in": "r²SCAN", "starting_structure": "a calculated one from the Alexandria database"}, "ground_state": {"method": "r²SCAN", "program": "dft", "energy_above_hull_meV_per_atom": 5, "magnetic_order": "none"}, "notes_on_the_results": {"notes": ["At Ru, a coarser mesh of k-points changes the quadrupole coupling by 0.01 mm/s.", "By Löwdin's projections, Ru's d orbitals hold 7.63 electrons, and dxy + dx²−y² − (dxz + dyz)/2 − dz² is −0.04, with z along the axis of Vzz. These counts move charge from anions to cations, so they compare only between sites with like neighbours, and to about 0.03 electron. A positive imbalance makes Vzz more positive, but uneven p orbitals, which aren't counted, often outweigh it.", "The remaining notes are on the crystal's structure and ground state.", "The crystal lies 5 meV per atom above another structure of this formula, one from our own calculations in space group R-3m."]}, "run_times": {"this_property": ["r²SCAN single point with electric field gradients (8 atoms, 4,000 k-points): 7 s on 16 vCPUs (Intel Xeon).", "r²SCAN single point with electric field gradients (8 atoms, 1,944 k-points): 19 s on 4 vCPUs (AMD EPYC).", "r²SCAN single point (8 atoms, 864 k-points): 15 s on 4 vCPUs (AMD EPYC).", "Together these used 4.1 vCPU-minutes."]}}